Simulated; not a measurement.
{"property": "migration barrier of a dopant or an impurity", "host": "ZnSe", "host_structure": "zinc-blende", "guest": "Cr", "defect": "interstitial Cr", "charge": 1, "unpaired_electrons": 5, "choice_of_charge": "A rough first look in r²SCAN tried the charges +3, +2, +1 and 0. This one was taken as the lowest of those over part of the gap. It needn't be the stable one at a given Fermi level.", "definition": "The highest point of the lowest path that was found on which the guest can travel without end in at least one direction, counted from the defect's lowest form (a form is a relaxed local minimum), at a fixed charge and spin. As for diffusion in equilibrium, the path needn't pass through that form, though a guest that starts there has to get out of it first. The guest may take a host atom's site while that atom stays beside it (within 3.3 Å for the lowest form, unless the path has a lower one, and about 4.7 Å on the way, or 0.3 Å more in the larger cell). It leaves out the energy to form the defect, and any trapping at others.", "method": "Plane-wave PAW DFT in our DFT code, on the host's r²SCAN lattice, with the supercell fixed and all atoms free. Forms were relaxed from many starts and joined by climbing-image elastic bands, in r²SCAN at 420 eV, in 64 sites with 2×2×2 k-points. The search then went on from its low forms and hops in 128 sites with one mean-value k-point. In all it took 52 relaxations and 13 bands in r²SCAN. r²SCAN's barrier is from single points on the deciding structures, at 520 eV with 2×2×2 k-points. HSE06's adds to each of those the change from r²SCAN to HSE06 in the 64-site cell, where both relaxed the forms and the bands. HSE06 had no search of its own. The number of unpaired electrons was held, and a path on which it changes could be lower. A charged cell has a uniform background, and no correction, which would nearly cancel in a barrier. There is no zero-point, thermal, spin–orbit or added dispersion term.", "known_errors": "Against measured barriers of interstitials, r²SCAN missed 13 in covalent semiconductors, mostly silicon, by 0.11 eV on average (at worst 0.75 too low); 5 of H, Li and He in TiO₂, SnO₂ and In₂O₃ by 0.42 eV on average (at worst 1.15 too low); and 10 loosely measured ones, most in nitrides, by 0.43 eV on average (at worst 1.15 too low). HSE06 did about as well. None was of a halogen or in HfO₂, ZrO₂ or Al₂O₃, and a measured barrier can include trapping or be along a harder direction. The search can miss a lower form or path. A second one, with other random starts and twice the effort, moved 3 of 97 barriers by over 0.1 eV. VASP, on the same structures, came within 0.02 eV of 18 r²SCAN barriers of closed-shell defects in hosts with a gap, on average, and 0.11 at worst.", "migration_barrier_eV": {"r2SCAN": 0.37, "HSE06": 0.42}, "r2SCAN_barrier_is_for_travel": "in all three dimensions", "directions": {"about": "These are r²SCAN's as relaxed, and those by extent count from form A. Directions and planes are in the conventional cell, and stand for their equivalents, which together may span more dimensions than one path does. All but the lowest had a lighter search, and so are upper bounds.", "r2SCAN_barriers_by_extent_of_travel_eV": {"in all three dimensions": 0.37}}, "path": {"about": "Structures and energies here are r²SCAN's as relaxed, before the final single points, and energies count from form A. A letter stands for all of a form's copies by symmetry, and a hop may be taken either way. Up to five of the lowest forms are listed, with those on the path. Other atoms than those named may lie well off their sites.", "forms": {"A": {"r2SCAN_energy_eV": 0.0, "is": "Cr between the sites. Nearest to the guest are 4 Se at 2.55 to 2.56 Å and 6 Zn at 2.90 to 2.92 Å."}, "B": {"r2SCAN_energy_eV": 0.12, "is": "Cr between the sites. Nearest to the guest are 4 Zn at 2.65 Å and 6 Se at 2.83 to 2.84 Å."}, "C": {"r2SCAN_energy_eV": 0.8, "is": "Cr on a site of Zn, with a displaced Zn atom 2.6 Å from it. Nearest to the guest are 4 Se at 2.54 to 2.59 Å and 1 Zn at 2.61 Å."}}, "hops": [{"hop": 1, "between": ["A", "B"], "largest_moves": "Cr by 2.4 Å", "r2SCAN_energies_along_it_eV": [0.0, 0.18, 0.37, 0.3, 0.19, 0.12], "is_the_highest": true}], "a_sequence_of_hops_that_repeats": [1, 1], "at_the_highest_saddle": "Nearest to the guest are 3 Se at 2.49 Å and 3 Zn at 2.60 Å."}, "r2SCAN_as_relaxed_by_sites_in_the_supercell_eV": {"64": 0.38, "128": 0.37, "64, for the larger cell's form and saddle": 0.38}, "structures": {"about": "The cells are the host's r²SCAN ones. The atoms are those within 4.5 Å of the guest, in Å from it, as r²SCAN relaxed them. The saddle needn't lie beside the lowest form.", "space_group": "F-43m (216)", "conventional_cell_ang": [[5.666, 0.0, 0.0], [0.0, 5.666, 0.0], [0.0, 0.0, 5.666]], "supercell_ang": [[0.0, 11.332, 11.332], [11.332, 0.0, 11.332], [11.332, 11.332, 0.0]], "lowest_form": ["Cr 0.00 0.00 0.00", "Se -1.46 -1.48 -1.47", "Se -1.46 1.47 1.48", "Se 1.49 1.47 -1.47", "Se 1.48 -1.47 1.47", "Zn -2.90 0.00 0.00", "Zn 0.01 0.00 -2.91", "Zn 0.01 2.91 0.01", "Zn 0.01 -2.91 0.00", "Zn 0.01 0.00 2.92", "Zn 2.92 0.00 0.00"], "highest_saddle": ["Cr 0.00 0.00 0.00", "Se -2.23 0.77 0.77", "Se 0.77 0.77 -2.23", "Se 0.77 -2.23 0.77", "Zn 2.35 -0.78 -0.78", "Zn -0.78 2.36 -0.77", "Zn -0.78 -0.77 2.36", "Se -2.08 -2.08 -2.08", "Zn 2.11 2.11 2.11", "Zn -0.70 -0.70 -3.57", "Zn -0.70 -3.57 -0.70", "Zn -3.58 -0.70 -0.70", "Se 0.72 3.57 0.71", "Se 0.71 0.71 3.58", "Se 3.58 0.71 0.71"]}, "warnings_in_any_run_including_those_set_aside": {"cutoff_below_recommended": "The cutoff of 420 eV is below the recommended 500 eV.", "unstable_start": "The SCF energy dropped by 0.389 eV from the starting state, which is more than expected.", "neb_end_point": "The first end point is roughly 0.005 eV above its minimum, with a residual force of 0.0339 eV/Å, so the barrier from this end point is underestimated.", "neb_electronic_states": "The barrier may be based on energies from two different electronic states."}, "run_times": ["a first look at one charge, with several r²SCAN relaxations side by side, in our DFT code (65 atoms): 2,883 s on 16 vCPUs (AMD EPYC).", "a stretch of the search, which is many r²SCAN relaxations and elastic bands, in our DFT code, 2 runs (65 to 129 atoms): 1,127 to 5,213 s each on 32 vCPUs (AMD EPYC).", "r²SCAN single point, in our DFT code, 2 runs (65 atoms): 156 to 180 s each on 16 vCPUs (AMD EPYC).", "r²SCAN single point, at the higher cutoff and on the finer mesh, in our DFT code, 3 runs (129 atoms): 319 to 412 s each on 16 vCPUs (AMD EPYC).", "relaxations in r²SCAN and then in HSE06, in our DFT code, 2 runs (65 atoms): 724 to 780 s each on 16 vCPUs (AMD EPYC).", "elastic bands in r²SCAN and then in HSE06, with their ends' relaxations, in our DFT code (65 atoms): 1,236 s on 32 vCPUs (AMD EPYC).", "HSE06 single point, in our DFT code (65 atoms): 686 s on 16 vCPUs (AMD EPYC)."]}